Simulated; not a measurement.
{"formula": "Zn2TeSe", "space_group": "Cm", "property": "point defect", "of": {"defect": "interstitial H"}, "method": {"name": "DD-RSH-CAM supercell at one k-point, with the atoms held where r²SCAN+rVV10 left them after a search in PBEsol, and corrected for its size", "program": "VASP 6.6.1, with our DFT code for the band gap and the permittivities, and pydefect 0.10.1 for the correction", "known_error": "Hydrogen's levels were 0.13 eV from measured ones on average in eight semiconductors."}, "notes": ["Charges from +1 to −1 were calculated, in a supercell of 48 atoms whose images lie 11.0 Å apart. There, at one mean-value k-point, away from Γ, VASP relaxed 13 defect structures with PBEsol, and then, with r²SCAN+rVV10, the best at each charge that the defect held. A relaxation stops, often at its first step in the second functional, once it is predicted to gain under 4 meV more in the first or 8 meV in the second, and that gain is counted. One that runs out of steps may have up to 50 meV left. The size correction (after Kumagai and Oba) uses a static permittivity of 9.9 to 10.1 by axis.", "Only its likeliest places were calculated, so a lower one may have been missed. Only the nearest neighbours are listed, so longer bonds may be left out.", "The remaining notes are on the crystal's structure and ground state.", "The gap in r²SCAN+rVV10 is typically 20 to 30% too narrow, by our tests.", "With spin–orbit coupling a gap in r²SCAN+rVV10 is usually too narrow, so it needn't be nearer the real one than the gap without."], "caution": "Some of these results are doubtful; see the notes after them.", "structure": {"cell": {"a": 13.736, "b": 4.154, "c": 7.17, "beta": 100.22}, "sites": [["Zn", "2a", 0, 0, 0], ["Zn", "2a", 0.2363, 0, 0.7482], ["Zn", "2a", 0.4827, 0, 0.4668], ["Zn", "2a", 0.7463, 0, 0.2215], ["Te", "2a", 0.4301, 0, 0.8009], ["Te", "2a", 0.6761, 0, 0.54], ["Se", "2a", 0.1819, 0, 0.0543], ["Se", "2a", 0.9276, 0, 0.2906]], "relaxed_in": "r²SCAN+rVV10", "starting_structure": "a calculated one from the Alexandria database"}, "values": {"host_band_gap_eV": 2.59, "stable_charges": [1, -1], "transition_levels": [{"charges": "+1/-1", "above_valence_band_eV": 1.39, "below_conduction_band_eV": 1.2}]}, "ground_state": {"method": "r²SCAN+rVV10", "program": "our DFT code", "energy_above_hull_meV_per_atom": 18, "magnetic_order": "none"}, "notes_on_the_results": {"notes": ["VASP then ran DD-RSH-CAM on three of the defect's structures and on the perfect cell, with the atoms held. Those are the states that were stable in r²SCAN or might become so, and the hybrid hasn't tested any other charge. The valence-band top is the perfect cell's highest level, moved by r²SCAN's step from its k-point to the true top, and the gap of 2.6 eV is DD-RSH-CAM's by our DFT code. These values leave out spin–orbit coupling, which narrows the ground state's gap by 0.17 eV. DD-RSH-CAM's share of exact exchange falls from 100% at short range to 14% at long range, which is the inverse of the crystal's electronic permittivity, and is half way between at 0.4 Å.", "As the Fermi level rises through the gap, the defect's charge goes from +1 to −1. (+1/−1) lies 1.39 eV above the valence-band top and 1.20 eV below the conduction-band bottom. It takes more than one electron at once (negative U), and there the charge 0 lies 0.50 eV higher.", "Counting from the valence-band top, the study from r²SCAN+rVV10's energies, in HSE06's gap of 2.1 eV, has (+1/−1) at 1.06 eV. That puts (+1/−1) 1.04 eV below HSE06's conduction-band bottom.", "At a charge of +1, it has 1 Te at 1.75 Å and 1 Zn at 1.91 Å. At a charge of −1, it has 2 Zn at 1.74 to 1.81 Å.", "Another form of this crystal is 4 meV per atom lower, so this one may be unstable to a distortion that this supercell can't hold."]}, "run_times": {"this_property": ["Our DFT code, r²SCAN DFPT permittivity and Born charges with their ground state (8 atoms, 80 k-points, 480-point k-mesh for the density and further k-points of its own for the field's response): 91 s on 16 vCPUs (AMD EPYC).", "Our DFT code, RPA@r²SCAN dielectric matrix at one q-point with its ground state (8 atoms, 4 k-points, 840 empty bands, 150 eV screening cutoff): 21 s on 16 vCPUs (AMD EPYC).", "Our DFT code, DD-RSH-CAM single point (8 atoms, 64 k-points): 2.0 min on 16 vCPUs (AMD EPYC).", "Our DFT code, DD-RSH-CAM's screened stand-in single point with band energies (8 atoms, 64 k-points, bands at 1 k-point): 2.3 min on 16 vCPUs (AMD EPYC).", "Our DFT code, r²SCAN single point, 2 runs (8 atoms): 9 s (60 k-points) and 20 s (192 k-points) on 4 vCPUs (AMD EPYC).", "Our DFT code, r²SCAN single point with band energies, 4 runs (8 atoms): from 11 s (60 k-points, bands at 15 k-points) to 27 s (60 k-points, bands at 108 k-points) on 4 vCPUs (AMD EPYC), summing to 63 s.", "Our DFT code, HSE06 single point with band energies (8 atoms, 64 k-points, bands at 1 k-point): 72 s on 16 vCPUs (AMD EPYC).", "Our DFT code, r²SCAN DFPT Γ-point phonons, permittivity and Born charges with their ground state (8 atoms, 80 k-points, 480-point k-mesh for the density and further k-points of its own for the field's response): 2.2 min on 16 vCPUs (AMD EPYC).", "pydefect, finite-size charge corrections, 21 runs: 2 s each on 4 vCPUs, summing to 42 s.", "Its runs, timed or not, include those on the perfect crystal, and the semilocal search for the defect's structures."]}}